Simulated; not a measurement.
{"title": "On bare CaO(100), one Ca atom takes 2 acac", "sort": "removal by an acid", "process": "A model of a step in thermal atomic layer etching. Materials and reagents are varied systematically, so this pair needn't be a known or workable etch.", "surface": "bare CaO(100). The reacting atom is one of the top Ca atoms, chosen for its low coordination. It starts with 5 O as neighbours.", "notation": "Each energy is that of its equation's right side less the left, so it's negative where energy is released. What isn't in square brackets is a gas. acac is acetylacetonate.", "series": [{"series": "On oxides, a metal atom takes 2 acac", "what_changes": "the surface", "here": "bare CaO(100)"}, {"series": "On the (100) face of a rock-salt oxide, a metal atom takes 2 acac", "what_changes": "the compound", "here": "CaO"}, {"series": "On bare CaO(100), one Ca atom takes 2 of an anionic ligand", "what_changes": "the ligand", "here": "acac"}, {"series": "On bare CaO(100), one Ca atom takes one acac after another", "what_changes": "their number", "here": 2}, {"series": "On oxides, a metal atom takes as many acac as its valence", "what_changes": "the surface", "here": "bare CaO(100)"}], "method": {"slab": "The slab was cut from the crystal, at r²SCAN+rVV10's lattice, as a stoichiometric and nonpolar one whose ending the learned potential PET-MAD chose. Both its sides were relaxed in r²SCAN+rVV10 before its lowest atoms were held. For this record DFT relaxed all but the 24 held atoms of the slab's 96 (Ca₄₈O₄₈), in a periodic cell of 12.19 by 12.19 Å at 67° (1.37 nm²) that is 27.5 Å high.", "dft": "Plane-wave PAW DFT in our DFT code, with a cutoff of 570 eV (around which the plane waves fade out), the Γ point alone, Gaussian smearing of 0.02 eV and a dipole correction. Each gas is one molecule in a box, at the same cutoff. Structures were converged on r²SCAN+rVV10's own forces, to 0.03 eV/Å unless a doubt says otherwise, by our optimiser, in which a learned potential only chooses the next point. Each energy is then a single point with a search for lower electronic states, magnetic ones included. The values in HSE06-D3(BJ), rev-vdW-DF2, RPBE and ωB97M-V are such single points on r²SCAN+rVV10's structures, and not those methods' own minima or saddles. RPBE has no dispersion term, so can put a state that dispersion binds, as it does a large adsorbed molecule, far too high.", "search": "Each changed surface was searched with the potential PET-MAD-S 1.6, learned from r²SCAN without spin, with D3(BJ) added, in 432 to 480 relaxations from random starts, short hot dynamics, ligands placed anew, hops of anions and hops of protons. Only forms in which every ligand is whole and bonded to the reacting atom, and no other metal atom has moved by over 1.6 Å, were counted. Those counts include a deeper search, from new starts and with more moves of anions, for the surface with 1 acac on its Ca atom and 1 H on its O atoms, the surface with 2 acac on its Ca atom and 2 H on its O atoms and the surface without its Ca atom and with 2 H in its place. The vacancy was also searched without the limit on moves, which gained 0.1 eV at most. Molecules' shapes and spins were searched with the learned potential OrbMol-v2. DFT relaxed the lowest one or few of each, and its own lowest is given. A lower form may exist.", "crystal": "The bulk crystal is CaO in the space group Fm-3m, relaxed in r²SCAN+rVV10, with a 8×8×8 mesh of k-points."}, "known_errors": ["This sort missed our check against whether acetylacetone etches oxide powders continuously, a little or not at all, which tests only an order. Over 9 cases, the energy of an atom's whole removal from one flat face in r²SCAN+rVV10 put 7 of 20 like pairs (35%) in the measured order, where the mark was 75% and chance gives 50%. So these energies alone don't tell which oxides an acid etches. No other acid was tested. Split afterwards, 4 of 6 pairs of one valence were right, but only 3 of the other 14. The likely reason is that these energies lack the entropy of the gas that is used up, and so favour a metal that takes more ligands.", "A search with twice the effort and another seed led DFT to a form of one of the changed surfaces over 0.1 eV lower in 11 of 46 repeated cases (by up to 1.33 eV). Those repeats were made without any deeper search. On halides, slabs with 1.5 to 2.1 times the atoms changed 12 cases' energies by 0.076 eV on average (2.1% of their mean size), and by at most 0.22. VASP, on the same structures and where it found the same total moments, changed 26 cases' energies by 0.035 eV on average (1.3% of their mean size), and by at most 0.18. A finer k-mesh changed 24 cases' energies by 0.007 eV on average (0.2% of their mean size), and by at most 0.08.", "With two or more ligands on the atom, one search alone can miss a far lower form. ", "Molecules and crystals passed our check of the changes between like cases, against measured or tabulated enthalpies, which include the vibrations that these energies lack. r²SCAN+rVV10's mean errors, with their shares of the enthalpies' mean size, were 0.17 eV (5%) for 19 sublimations of halides, 0.10 eV (9%) for 13 gaseous dimers and adducts, 0.31 eV (33%) for 9 gas reactions that each exchange two to four F for Cl (half of it from InF₃ alone) and 0.33 eV (35%) for 4 reactions that form gaseous acetylacetonates. In the first two groups its values mostly lie above the enthalpies. On r²SCAN+rVV10's structures the four shares were 4, 8, 50 and 52% in HSE06-D3(BJ); 11, 10, 39 and 46% in rev-vdW-DF2; 43, 42, 41 and 53% in RPBE; 4, 5, 35 and 24% in ωB97M-V.", "Energies are electronic ones, extrapolated to no smearing, with no zero-point, thermal or entropy terms and no spin–orbit coupling. They hold for this slab and coverage, and the slab's size wasn't varied for this case.", "These are differences between minima. No barrier was calculated, nor any decomposition of the ligands, and each gas is the one written molecule, though some would condense or form larger ones."], "values": [{"quantity": "energy to take up the last ligand from its acid", "definition": "[the surface with 1 acac on its Ca atom and 1 H on its O atoms] + Hacac → [the surface with 2 acac on its Ca atom and 2 H on its O atoms]", "eV": {"r²SCAN+rVV10": -2.17, "HSE06-D3(BJ)": -2.21, "rev-vdW-DF2": -1.88, "RPBE": -0.96, "ωB97M-V": -2.23}, "agreement": "The 4 methods with dispersion agree on the sign, and span 0.35 eV, or 16% of r²SCAN+rVV10's value. RPBE, without dispersion, has the same sign as r²SCAN+rVV10."}, {"quantity": "energy for the atom to leave with its ligands", "definition": "[the surface with 2 acac on its Ca atom and 2 H on its O atoms] → [the surface without its Ca atom and with 2 H in its place] + Ca(acac)₂", "eV": {"r²SCAN+rVV10": 3.87, "HSE06-D3(BJ)": 4.29, "rev-vdW-DF2": 3.35, "RPBE": 1.14, "ωB97M-V": 3.97}, "agreement": "The 4 methods with dispersion agree on the sign, and span 0.94 eV, or 24% of r²SCAN+rVV10's value. RPBE, without dispersion, has the same sign as r²SCAN+rVV10."}, {"quantity": "energy of the whole removal from this site", "definition": "[the starting surface] + 2 Hacac → [the surface without its Ca atom and with 2 H in its place] + Ca(acac)₂", "eV": {"r²SCAN+rVV10": -0.53, "HSE06-D3(BJ)": -0.32, "rev-vdW-DF2": -0.45, "RPBE": -0.82, "ωB97M-V": -0.56}, "agreement": "The 4 methods with dispersion agree on the sign, and span 0.24 eV, or 45% of r²SCAN+rVV10's value. RPBE, without dispersion, has the same sign as r²SCAN+rVV10."}, {"quantity": "energy of the whole removal from the bulk crystal", "definition": "[one Ca atom's share of the bulk crystal] + 2 Hacac → Ca(acac)₂ + H₂O", "eV": {"r²SCAN+rVV10": 0.27, "HSE06-D3(BJ)": 0.4, "rev-vdW-DF2": 0.23, "RPBE": -0.44, "ωB97M-V": 0.16}, "agreement": "The 4 methods with dispersion agree on the sign, and span 0.24 eV, or 89% of r²SCAN+rVV10's value. RPBE, without dispersion, has the opposite sign to r²SCAN+rVV10."}], "states": {"about": "All of these are r²SCAN+rVV10's, unless a key names another method. An atom's number is its place in the cell, and a bonded neighbour is any atom within about 1.3 times the sum of the covalent radii. A slab's gap and edges are those of the whole thin slab at its k-points, surface states and underside included, so they aren't the material's own. Where a molecule has no bound empty level, its LUMO is a state of its box. The dipole is the whole cell's, and is positive where its positive end is on top. Numbers differ from state to state. Positions are those of the reacting atom, its ligands and their bonded neighbours, or of the atoms around a vacancy, with the vacuum along +z.", "each": [{"state": "the starting surface", "formula": "Ca₄₈O₄₈", "bonded_neighbours_Å": {"Ca41": "O55 2.35, O77 2.39, O81 2.39, O76 2.39, O79 2.39"}, "bonds_that_tie_it_to_the_surface_Å": {"Ca41": [2.35, 2.39, 2.39, 2.39, 2.39]}, "bader_charges_e": {"Ca41": 1.54}, "gap_eV": {"r²SCAN+rVV10": 3.33, "HSE06-D3(BJ)": 4.01}, "band_edges_from_the_vacuum_eV": {"r²SCAN+rVV10": {"highest_filled": -4.25, "lowest_empty": -0.92}, "HSE06-D3(BJ)": {"highest_filled": -4.85, "lowest_empty": -0.83}}, "dipole_e_Å": 0.01, "positions_Å": "Ca41 8.44 5.63 13.12; O55 8.44 5.63 10.77; O76 10.78 5.16 13.09; O77 8.91 7.97 13.09; O79 7.97 3.28 13.09; O81 6.09 6.09 13.09"}, {"state": "the surface with 1 acac on its Ca atom and 1 H on its O atoms", "formula": "Ca₄₈C₅H₈O₅₀", "other_starts_relaxed_by_dft_lie_higher_by_eV": [0.0, 0.21, 0.31], "bonded_neighbours_Å": {"Ca41": "O79 2.32, O103 2.39, O76 2.41, O81 2.43, O55 2.45, O77 2.50", "H111": "O77 0.98"}, "bonds_that_tie_it_to_the_surface_Å": {"Ca41": [2.32, 2.41, 2.43, 2.45, 2.5]}, "ligands'_bonds_to_metal_atoms_Å": ["acac: O97–Ca39 2.39, O103–Ca41 2.39"], "rise_from_its_starting_place_Å": 0.11, "bader_charges_e": {"Ca41": 1.56, "O97": -1.28, "O103": -1.28, "sum over the ligands": -0.91}, "gap_eV": {"r²SCAN+rVV10": 3.03, "HSE06-D3(BJ)": 4.07}, "dipole_e_Å": -0.28}, {"state": "the surface with 2 acac on its Ca atom and 2 H on its O atoms", "formula": "Ca₄₈C₁₀H₁₆O₅₂", "other_starts_relaxed_by_dft_lie_higher_by_eV": [0.0, 0.11, 0.2], "bonded_neighbours_Å": {"Ca41": "O81 2.29, O77 2.32, O105 2.46, O99 2.53, O113 2.68, O79 2.77, O76 2.87", "H97": "O79 0.97", "H98": "O76 0.97"}, "bonds_that_tie_it_to_the_surface_Å": {"Ca41": [2.29, 2.32, 2.77, 2.87]}, "ligands'_bonds_to_metal_atoms_Å": ["acac: O99–Ca41 2.53, O99–Ca46 2.55, O105–Ca41 2.46, O105–Ca44 2.51", "acac: O113–Ca40 2.45, O113–Ca41 2.68, O119–Ca41 3.06, O119–Ca42 2.39"], "rise_from_its_starting_place_Å": 0.6, "bader_charges_e": {"Ca41": 1.6, "O99": -1.29, "O105": -1.28, "O113": -1.3, "O119": -1.3, "sum over the ligands": -1.77}, "gap_eV": {"r²SCAN+rVV10": 2.73, "HSE06-D3(BJ)": 3.77}, "band_edges_from_the_vacuum_eV": {"r²SCAN+rVV10": {"highest_filled": -4.32, "lowest_empty": -1.58}, "HSE06-D3(BJ)": {"highest_filled": -4.94, "lowest_empty": -1.17}}, "dipole_e_Å": -0.03, "positions_Å": "Ca40 11.22 7.57 13.22; Ca41 8.20 5.91 13.72; Ca42 10.40 2.70 13.20; Ca44 6.55 8.48 13.16; Ca46 5.56 3.80 13.15; O76 10.88 5.11 13.07; O77 8.89 8.01 13.03; O79 7.98 3.21 13.13; O81 6.04 6.12 12.98; H97 7.99 3.33 14.09; H98 10.69 5.16 14.02; O99 6.82 4.46 15.27; C100 5.91 4.74 16.11; C101 5.17 3.56 16.70; C102 5.54 6.03 16.53; C103 6.12 7.25 16.12; C104 5.47 8.52 16.61; O105 7.10 7.38 15.35; H106 4.98 2.81 15.92; H107 5.81 3.08 17.45; H108 4.23 3.84 17.17; H109 4.72 6.09 17.24; H110 6.24 9.26 16.86; H111 4.88 8.93 15.78; H112 4.81 8.37 17.46; O113 10.30 6.56 15.25; C114 9.98 6.46 16.47; C115 9.96 7.73 17.27; C116 9.61 5.25 17.10; C117 9.54 4.00 16.47; C118 9.11 2.80 17.29; O119 9.79 3.78 15.25; H120 10.90 8.26 17.14; H121 9.77 7.57 18.33; H122 9.17 8.36 16.85; H123 9.34 5.30 18.15; H124 9.88 2.03 17.23; H125 8.20 2.39 16.84; H126 8.92 3.04 18.33"}, {"state": "Hacac", "formula": "C₅H₈O₂", "bonded_neighbours_Å": {"H1": "O8 1.03"}, "bader_charges_e": {"H1": 0.65, "O8": -1.2}}, {"state": "the surface without its Ca atom and with 2 H in its place", "formula": "Ca₄₇H₂O₄₈", "other_starts_relaxed_by_dft_lie_higher_by_eV": [0.13, 0.38], "bonded_neighbours_Å": {"H96": "O75 0.97", "H97": "O80 0.97", "O75": "H96 0.97, Ca38 2.39, Ca21 2.46, Ca40 2.49, Ca41 2.49", "O80": "H97 0.97, Ca44 2.39, Ca30 2.46, Ca45 2.49, Ca43 2.49", "O54": "Ca22 2.27, Ca30 2.33, Ca21 2.33, Ca20 2.35, Ca24 2.35", "O76": "Ca39 2.24, Ca20 2.30, Ca43 2.32, Ca40 2.32", "O78": "Ca42 2.24, Ca24 2.30, Ca41 2.32, Ca45 2.32"}, "gap_eV": {"r²SCAN+rVV10": 3.33, "HSE06-D3(BJ)": 4.01}, "dipole_e_Å": 0.01, "positions_Å": "O54 8.44 5.63 10.60; O75 10.83 5.14 13.19; O76 8.94 8.16 13.10; O78 7.93 3.09 13.10; O80 6.04 6.11 13.19; H96 9.90 5.32 13.38; H97 6.97 5.93 13.38"}, {"state": "Ca(acac)₂", "formula": "CaC₁₀H₁₄O₄", "bonded_neighbours_Å": {"Ca1": "O22 2.22, O2 2.22, O16 2.22, O8 2.22"}, "bader_charges_e": {"Ca1": 1.66, "O2": -1.29, "O8": -1.29, "O16": -1.29, "O22": -1.29}, "homo_lumo_gap_eV": {"r²SCAN+rVV10": 3.66, "HSE06-D3(BJ)": 4.46}, "positions_Å": "Ca1 11.04 9.18 10.96; O2 11.66 9.56 8.87; C3 12.68 9.19 8.21; C4 12.75 9.66 6.78; C5 13.72 8.39 8.70; C6 13.81 7.87 10.01; C7 15.00 7.02 10.37; O8 12.95 8.05 10.92; H9 11.87 9.30 6.24; H10 12.70 10.75 6.76; H11 13.65 9.33 6.26; H12 14.53 8.16 8.03; H13 15.70 6.90 9.55; H14 15.51 7.47 11.22; H15 14.65 6.04 10.70; O16 9.07 8.40 11.61; C17 8.22 8.82 12.46; C18 6.98 7.99 12.62; C19 8.37 9.98 13.24; C20 9.47 10.86 13.20; C21 9.46 12.06 14.10; O22 10.49 10.72 12.46; H23 7.26 6.97 12.88; H24 6.46 7.93 11.67; H25 6.30 8.38 13.38; H26 7.57 10.22 13.92; H27 8.56 12.13 14.71; H28 9.56 12.96 13.50; H29 10.34 12.02 14.75"}, {"state": "H₂O", "formula": "H₂O", "bonded_neighbours_Å": {"H1": "O2 0.96"}, "bader_charges_e": {"H1": 0.57, "O2": -1.14}}]}, "run_times": ["r²SCAN+rVV10 relaxation in our DFT code, with the learned potential PET-MAD choosing the steps, 15 runs (96 to 126 atoms): 32 to 313 s each on 16 vCPUs (AMD EPYC, Intel Xeon).", "r²SCAN+rVV10 single point in our DFT code, with a search for lower electronic states, 15 runs (96 to 126 atoms): 50 to 229 s each on 16 vCPUs (AMD EPYC, Intel Xeon).", "search for low forms with the learned potential PET-MAD and D3(BJ), 8 runs (97 to 126 atoms): 845 to 4,102 s each on 16 vCPUs (AMD EPYC, Intel Xeon).", "search for low forms with the learned potential PET-MAD and D3(BJ) (96 atoms): 1,881 s on 32 vCPUs (AMD EPYC).", "rev-vdW-DF2 single point in our DFT code, with a search for lower electronic states, 5 runs (96 to 126 atoms): 40 to 110 s each on 16 vCPUs (AMD EPYC, Intel Xeon).", "RPBE single point in our DFT code, with a search for lower electronic states, 5 runs (96 to 126 atoms): 28 to 140 s each on 16 vCPUs (AMD EPYC, Intel Xeon).", "HSE06-D3(BJ) single point in our DFT code, with a search for lower electronic states, 3 runs (96 to 97 atoms): 18 to 23 s each on one H200.", "ωB97M-V single point in our DFT code, with a search for lower electronic states, 2 runs (96 to 97 atoms): 26 s each on one H200.", "HSE06-D3(BJ) single point in our DFT code, with a search for lower electronic states (111 atoms): 979 s on 16 vCPUs (Intel Xeon).", "ωB97M-V single point in our DFT code, with a search for lower electronic states (111 atoms): 1,677 s on 16 vCPUs (Intel Xeon).", "HSE06-D3(BJ) single point in our DFT code, with a search for lower electronic states (126 atoms): 17 s on one H100.", "ωB97M-V single point in our DFT code, with a search for lower electronic states, 2 runs (97 to 126 atoms): 29 to 32 s each on one H100.", "search for a molecule's low forms with the learned potential OrbMol-v2, 3 runs (3 to 29 atoms): 8 to 184 s each on 8 vCPUs (AMD EPYC).", "r²SCAN+rVV10 relaxation of a molecule in our DFT code, with the learned potential OrbMol-v2 choosing the steps, 3 runs (3 to 29 atoms): 14 to 92 s each on 16 vCPUs (AMD EPYC, Intel Xeon).", "r²SCAN+rVV10 single point of a molecule in our DFT code, with a search for lower electronic states, 2 runs (3 to 15 atoms): 32 to 48 s each on 8 vCPUs (AMD EPYC).", "rev-vdW-DF2 single point of a molecule in our DFT code, with a search for lower electronic states, 2 runs (3 to 15 atoms): 18 to 30 s each on 8 vCPUs (AMD EPYC).", "RPBE single point of a molecule in our DFT code, with a search for lower electronic states, 2 runs (3 to 15 atoms): 11 to 18 s each on 8 vCPUs (AMD EPYC).", "HSE06-D3(BJ) single point of a molecule in our DFT code, with a search for lower electronic states (15 atoms): 13 s on one H200.", "ωB97M-V single point of a molecule in our DFT code, with a search for lower electronic states (15 atoms): 21 s on one H200.", "r²SCAN+rVV10 single point of a molecule in our DFT code, with a search for lower electronic states (29 atoms): 134 s on 16 vCPUs (Intel Xeon).", "rev-vdW-DF2 single point of a molecule in our DFT code, with a search for lower electronic states (29 atoms): 55 s on 16 vCPUs (AMD EPYC).", "RPBE single point of a molecule in our DFT code, with a search for lower electronic states (29 atoms): 41 s on 16 vCPUs (Intel Xeon).", "HSE06-D3(BJ) single point of a molecule in our DFT code, with a search for lower electronic states (29 atoms): 342 s on 16 vCPUs (Intel Xeon).", "a run of our DFT code that needed more memory (29 atoms): 142 s on 16 vCPUs (Intel Xeon).", "ωB97M-V single point of a molecule in our DFT code, with a search for lower electronic states (29 atoms): 27 s on one H100.", "HSE06-D3(BJ) single point of a molecule in our DFT code, with a search for lower electronic states (3 atoms): 20 s on 8 vCPUs (AMD EPYC).", "ωB97M-V single point of a molecule in our DFT code, with a search for lower electronic states (3 atoms): 66 s on 8 vCPUs (AMD EPYC).", "r²SCAN+rVV10 single point of the bulk crystal in our DFT code, with a search for lower electronic states (2 atoms): 4 s on 16 vCPUs (AMD EPYC).", "rev-vdW-DF2 single point of the bulk crystal in our DFT code, with a search for lower electronic states (2 atoms): 3 s on 16 vCPUs (AMD EPYC).", "RPBE single point of the bulk crystal in our DFT code, with a search for lower electronic states (2 atoms): 3 s on 16 vCPUs (AMD EPYC).", "HSE06-D3(BJ) single point of the bulk crystal in our DFT code, with a search for lower electronic states (2 atoms): 15 s on one H200.", "ωB97M-V single point of the bulk crystal in our DFT code, with a search for lower electronic states (2 atoms): 13 s on one H200."]}